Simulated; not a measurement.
{"formula": "ScTiGa6", "space_group": "P4/mmm", "property": "relaxed structure and formation energy", "method": {"name": "r²SCAN", "program": "dft", "known_error": "On alloys and other crystals with few anions or none in our tests, it missed measured formation enthalpies by 0.05 eV per atom and volumes by 1.5% on average. Its competing phases and elements may have used any of our builds. Put on one zero, their energies agreed within 0.13 meV per atom in nine of ten, but about one magnetic run in fifty ended in another state."}, "notes": ["A learned potential took the relaxation's first steps, and DFT finished it. No distortion of lower symmetry was looked for, except any that an order of spins or orbitals brings, so the crystal may be unstable against one.", "The hull is built from a list of measured and predicted phases of these elements, in the same method. Most of those were relaxed by a learned potential and then loosely by DFT, which in a few left the potential's cell as it was.", "In our tests the cohesive energies of 22 transition metals missed by 0.4 eV per atom on average, and a compound carries its elements' errors in proportion.", "The states at the Fermi level are averaged over about 0.1 eV.", "A label such as Ga1 counts that element's sites, in the structure's order.", "The formation energy is relative to hcp Sc (ferromagnetic in r²SCAN, unlike the real metal; the moments lower that metal by about 40 meV per Sc atom), ω-Ti (lower in r²SCAN than its usual form) and α-Ga.", "Our list of phases has no other structure of this formula, so none was compared."], "values": {"formation_energy_eV_per_atom": -0.424, "energy_above_hull_meV_per_atom": 31, "cohesive_energy_eV_per_atom": 3.64, "band_gap_eV": 0.0, "states_at_fermi_level_per_eV_per_atom": 0.32, "unenhanced_sommerfeld_coefficient_mJ_per_K2_per_mol_of_atoms": 0.75, "density_g_per_cm3": 6.59, "volume_Å3_per_atom": 16.09, "magnetic_order": "none", "dimensions_of_bonding": 3, "is_polar": false, "nearest_neighbours_Å": {"Ga–Ga": 2.79, "Ti–Ga": 2.81, "Sc–Ga": 2.84}, "neighbours": {"Sc": "12 Ga (4 at 2.84 and 8 at 2.86 Å) [cuboctahedron]", "Ti": "12 Ga (8 at 2.81 and 4 at 2.84 Å) [cuboctahedron]", "Ga1": "8 Ga at 2.83 Å, 2 Sc at 2.84 Å and 2 Ti at 2.84 Å [cuboctahedron]", "Ga2": "8 Ga (2 at 2.79, 4 at 2.83 and 2 at 2.89 Å), 2 Ti at 2.81 Å and 2 Sc at 2.86 Å [cuboctahedron]"}, "shortest_distances_of_other_pairs_Å": {"Sc–Sc": 4.0, "Ti–Ti": 4.0}, "lowest_mixture_of_other_formulas": [{"formula": "ScGa3", "space_group": "Pm-3m", "share_of_atoms": 0.5, "formation_energy_eV_per_atom": -0.513, "structure_is_from": "the Materials Project"}, {"formula": "TiGa3", "space_group": "I4/mmm", "share_of_atoms": 0.5, "formation_energy_eV_per_atom": -0.397, "structure_is_from": "the Materials Project"}], "energy_above_that_mixture_meV_per_atom": 31}, "structure": {"cell": {"a": 5.676, "c": 3.995}, "sites": [["Sc", "1a", 0, 0, 0], ["Ti", "1c", 0.5, 0.5, 0], ["Ga", "2f", 0, 0.5, 0], ["Ga", "4k", 0.2546, 0.2546, 0.5]], "relaxed_in": "r²SCAN", "before_relaxation": {"source": "a calculated one from the Alexandria database", "space_group": "P4/mmm", "cell": {"a": 5.729, "c": 4.056}, "sites": [["Sc", "1a", 0, 0, 0], ["Ti", "1c", 0.5, 0.5, 0], ["Ga", "2f", 0, 0.5, 0], ["Ga", "4k", 0.2536, 0.2536, 0.5]]}}, "notes_on_the_results": {"notes": ["The relaxed crystal is itself among the listed phases, one from Alexandria.", "No lower state came from starting with parallel or opposed spins."]}, "run_times": {"relaxation_and_ground_state": ["The learned potential PET-MAD, first guess at the structure, which DFT may not use (8 atoms): 13 s on 4 vCPUs (Intel Xeon).", "r²SCAN single point, 11 runs: from 7 s (8 atoms, 250 k-points, light settings) to 22 s (16 atoms, 126 k-points, spin-polarised, light settings) on 4 vCPUs (AMD EPYC), summing to 2.2 min.", "r²SCAN single point (16 atoms, 160 k-points, spin-polarised, light settings): 15 s on 16 vCPUs (AMD EPYC).", "r²SCAN relaxation (8 atoms, 300 k-points, 4 steps): 15 s on 4 vCPUs (AMD EPYC).", "r²SCAN single point with band energies (8 atoms, 350 k-points, bands at 165 k-points): 15 s on 4 vCPUs (AMD EPYC).", "Together these used 16 vCPU-minutes."]}}